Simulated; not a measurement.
{"formula": "V5W4Zn", "space_group": "P4/mmm", "property": "relaxed structure and formation energy", "method": {"name": "r²SCAN", "program": "dft", "known_error": "On magnetic metals in our tests, it missed measured formation enthalpies by 0.08 eV per atom and volumes by 2% on average. Its competing phases and elements may have used any of our builds. Put on one zero, their energies agreed within 0.13 meV per atom in nine of ten, but about one magnetic run in fifty ended in another state."}, "notes": ["A learned potential took the relaxation's first steps, and DFT finished it. No distortion of lower symmetry was looked for, except any that an order of spins or orbitals brings, so the crystal may be unstable against one.", "The values with spin–orbit coupling rest on a further run, with no atom moved and the spins started along c. All the others leave it out.", "The hull is built from a list of measured and predicted phases of these elements, in the same method. Most of those were relaxed by a learned potential and then loosely by DFT, which in a few left the potential's cell as it was.", "In our tests the cohesive energies of 22 transition metals missed by 0.4 eV per atom on average, and a compound carries its elements' errors in proportion.", "The states at the Fermi level are averaged over about 0.1 eV.", "A label such as V1 counts that element's sites, in the structure's order.", "The formation energy is relative to bcc V, bcc W and hcp Zn.", "Our list of phases has no other structure of this formula, so none was compared."], "caution": "Some of these results are doubtful; see the notes after them.", "structure": {"cell": {"a": 3.085, "c": 15.047}, "sites": [["V", "1a", 0, 0, 0], ["V", "2g", 0, 0, 0.2035], ["V", "2g", 0, 0, 0.4012], ["W", "2h", 0.5, 0.5, 0.1012], ["W", "2h", 0.5, 0.5, 0.3053], ["Zn", "1d", 0.5, 0.5, 0.5]], "relaxed_in": "r²SCAN", "before_relaxation": {"source": "a calculated one from the Alexandria database", "space_group": "P4/mmm", "cell": {"a": 3.108, "c": 15.051}, "sites": [["V", "1a", 0, 0, 0], ["V", "2g", 0, 0, 0.2038], ["V", "2g", 0, 0, 0.4017], ["W", "2h", 0.5, 0.5, 0.1014], ["W", "2h", 0.5, 0.5, 0.3061], ["Zn", "1d", 0.5, 0.5, 0.5]]}}, "values": {"formation_energy_eV_per_atom": -0.051, "energy_above_hull_meV_per_atom": 34, "cohesive_energy_eV_per_atom": 5.72, "band_gap_eV": 0.0, "states_at_fermi_level_per_eV_per_atom": 0.72, "unenhanced_sommerfeld_coefficient_mJ_per_K2_per_mol_of_atoms": 1.71, "density_g_per_cm3": 12.24, "volume_Å3_per_atom": 14.32, "magnetic_order": "antiferromagnetic", "kind_of_order_is_decided_in_this_method": true, "net_moment_μB_per_formula_unit": 0.0, "formation_energy_with_spin_orbit_eV_per_atom": -0.043, "band_gap_with_spin_orbit_eV": 0.0, "states_at_fermi_level_with_spin_orbit_per_eV_per_atom": 0.71, "dimensions_of_bonding": 3, "is_polar": false, "nearest_neighbours_Å": {"V–W": 2.62, "V–Zn": 2.64}, "neighbours": {"V1": "8 W at 2.66 Å and 6 V (2 at 3.06 and 4 at 3.08 Å)", "V2": "8 W at 2.67 Å and 6 V (1 at 2.98, 1 at 3.06 and 4 at 3.08 Å)", "V3": "4 W at 2.62 Å, 4 Zn at 2.64 Å and 6 V (1 at 2.97, 1 at 2.98 and 4 at 3.08 Å)", "W1": "8 V (4 at 2.66 and 4 at 2.67 Å) and 6 W (1 at 3.05, 1 at 3.07 and 4 at 3.08 Å)", "W2": "8 V (4 at 2.62 and 4 at 2.67 Å), 1 Zn at 2.93 Å and 5 W (1 at 3.07 and 4 at 3.08 Å)", "Zn": "8 V at 2.64 Å, 2 W at 2.93 Å and 4 Zn at 3.08 Å"}, "lowest_mixture_of_other_formulas": [{"formula": "VW", "space_group": "Imma", "share_of_atoms": 0.7, "formation_energy_eV_per_atom": -0.083, "structure_is_from": "OQMD"}, {"formula": "V2W", "space_group": "P-3m1", "share_of_atoms": 0.15, "formation_energy_eV_per_atom": -0.06, "structure_is_from": "Alexandria"}, {"formula": "VZn2", "space_group": "I4/mmm", "share_of_atoms": 0.15, "formation_energy_eV_per_atom": -0.12, "structure_is_from": "Alexandria"}], "energy_above_that_mixture_meV_per_atom": 34}, "notes_on_the_results": {"notes": ["DFT often gives a metal weak moments that the real one lacks, so this one's may not be real."]}, "run_times": {"relaxation_and_ground_state": ["The learned potential PET-OMat, first guess at the structure, which DFT may not use (10 atoms): 8 s on 4 vCPUs (AMD EPYC).", "r²SCAN single point, 10 runs (10 atoms): from 10 s (256 k-points, light settings) to 27 s (256 k-points, spin-polarised, light settings) on 4 vCPUs (AMD EPYC), summing to 3.0 min.", "r²SCAN single point, 4 runs (spin-polarised): from 13 s (20 atoms, 128 k-points, light settings) to 19 s (10 atoms, 676 k-points) on 16 vCPUs (AMD EPYC), summing to 64 s.", "r²SCAN relaxation, 3 runs (10 atoms, 288 k-points): from 6 s (4 steps) to 26 s (spin-polarised, 5 steps) on 16 vCPUs (AMD EPYC), summing to 42 s.", "r²SCAN single point with band energies (10 atoms, 676 k-points, bands at 162 k-points, spin-polarised): 27 s on 16 vCPUs (AMD EPYC).", "r²SCAN single point with density of states (10 atoms, 162 k-points, 1,296-point k-mesh for the density of states, spin-polarised): 18 s on 16 vCPUs (AMD EPYC).", "r²SCAN+SOC single point with density of states (10 atoms, 162 k-points, 1,296-point k-mesh for the density of states): 40 s on 16 vCPUs (AMD EPYC).", "Together these used 63 vCPU-minutes."]}}